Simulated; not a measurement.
{"formula": "KAgSn2Cl6", "space_group": "P1", "property": "spin–orbit splittings at the band edges", "method": {"name": "r²SCAN with spin–orbit coupling", "program": "dft", "known_error": "In our tests on 11 semiconductors with no atom heavier than tellurium, r²SCAN's split-off energies were typically 5% under the measured ones (in Carrier and Wei, arXiv:cond-mat/0403409), while its gaps are usually too narrow, and its spin splittings have had only one test against measurement (Sakano et al., arXiv:1205.3005)."}, "notes": ["The bands, and so the gap, were made self-consistent with spin–orbit coupling, with no atom moved.", "Coordinates of k are in the reciprocal axes of the conventional cell.", "The remaining notes are on the crystal's structure and ground state.", "r²SCAN+rVV10 puts Cu's and Ag's filled d levels too high, so such a compound's gap is typically 1 to 2 eV too narrow, and can close."], "caution": "The crystal's structure or ground state is in some doubt; see the notes after the results.", "values": {"r²SCAN_gap_without_the_coupling_eV": 3.27, "r²SCAN_gap_with_the_coupling_eV": 3.17, "valence_top_at": "zone-boundary point k = (−0.5, 0.5, 0.5)", "conduction_bottom_at": "near k = (−0.46, 0.33, 0.59)", "valence_spin_splitting_meV": 0, "valence_spin_splitting_coefficient_α_eV_Å": 0.12, "conduction_spin_splitting_meV": 120}, "structure": {"cell": {"a": 6.336, "b": 8.142, "c": 6.573, "alpha": 91.6, "beta": 109.6, "gamma": 117.46}, "sites": [["K", "1a", 0, 0, 0], ["Ag", "1a", 0.0768, 0.5093, 0.5968], ["Sn", "1a", 0.4852, 0.2328, 0.6686], ["Sn", "1a", 0.4738, 0.702, 0.2488], ["Cl", "1a", 0.1861, 0.786, 0.3762], ["Cl", "1a", 0.4057, 0.8831, 0.9488], ["Cl", "1a", 0.5785, 0.575, 0.7708], ["Cl", "1a", 0.5709, 0.3189, 0.3217], ["Cl", "1a", 1.0578, 0.4049, 0.9869], ["Cl", "1a", 0.9989, 0.1332, 0.4912]], "relaxed_in": "r²SCAN+rVV10", "starting_structure": "a calculated one from the Alexandria database"}, "ground_state": {"method": "r²SCAN+rVV10", "program": "dft", "energy_above_hull_meV_per_atom": 55, "magnetic_order": "none"}, "notes_on_the_results": {"notes": ["Without the coupling, neither edge is a threefold level that lies clear of the other bands, so no split-off energy is given.", "Spins at the valence edge: the band's two branches lie within 1 meV of each other. Near the zone-boundary point k = (−0.5, 0.5, 0.5) they part by 2αk, with a linear coefficient α of 0.12 eV Å roughly along [2 1 0] and next to nothing across it. The spins keep mostly to one axis, roughly along [0 2 3]. Their component along it makes up 96% of their squared length, with each direction of k weighted by its splitting squared. Rashba's pattern makes up 62% of the spins' squared length, with the same weights.", "Spins at the conduction edge: the band's two branches lie 115 meV apart. The edge lies 0.155 Å⁻¹ from the zone-boundary point k = (−0.5, 0.5, 0.5), where time reversal makes them meet, and 63 meV lower than the band there. The mean of the two branches is lower at the edge too, and without the coupling the edge already lies 0.14 Å⁻¹ from that point. So it has been moved by something besides the splitting, and no linear coefficient describes it. Close to that point the band's branches part by 2αk, with α of 0.60 eV Å roughly along [0 1 −1], 0.38 along [3 1 1], and next to nothing at right angles to both, which doesn't count as the edge's.", "The remaining notes are on the crystal's structure and ground state.", "The crystal's relaxation moved far from the starting structure."]}, "run_times": {"this_property": ["r²SCAN single point (10 atoms, 36 k-points): 17 s on 4 vCPUs (Intel Xeon).", "r²SCAN single point (10 atoms, 144 k-points): 16 s on 16 vCPUs (Intel Xeon).", "r²SCAN single point with band energies (10 atoms, 36 k-points, bands at 155 k-points): 15 s on 16 vCPUs (Intel Xeon).", "r²SCAN single point with band energies, 2 runs (10 atoms, 36 k-points): 27 s (bands at 46 k-points) and 27 s (bands at 45 k-points) on 4 vCPUs (Intel Xeon).", "r²SCAN+SOC single point with band energies (10 atoms, 36 k-points, with a search for the band edges over many further k-points): 1.7 min on 16 vCPUs (Intel Xeon).", "Together these used 40 vCPU-minutes."]}}